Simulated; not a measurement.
{"formula": "Cs2AgAsI6", "space_group": "Fm-3m", "property": "spin–orbit splittings at the band edges", "method": {"name": "r²SCAN with spin–orbit coupling", "program": "dft", "known_error": "In our tests on 11 semiconductors with no atom heavier than tellurium, r²SCAN's split-off energies were typically 5% under the measured ones (in Carrier and Wei, arXiv:cond-mat/0403409), while its gaps are usually too narrow, and its spin splittings have had only one test against measurement (Sakano et al., arXiv:1205.3005)."}, "notes": ["The bands, and so the gap, were made self-consistent with spin–orbit coupling, with no atom moved.", "The crystal has an inversion, which with time reversal keeps every level twofold, so no band's spins are split.", "The remaining notes are on the crystal's structure and ground state.", "r²SCAN+rVV10 puts Cu's and Ag's filled d levels too high, so such a compound's gap is typically 1 to 2 eV too narrow, and can close."], "values": {"r²SCAN_gap_without_the_coupling_eV": 0.44, "r²SCAN_gap_with_the_coupling_eV": 0.37, "valence_top_at": "X", "conduction_bottom_at": "L", "valence_spin_splitting_meV": 0, "valence_spin_splitting_coefficient_α_eV_Å": 0, "conduction_spin_splitting_meV": 0, "conduction_spin_splitting_coefficient_α_eV_Å": 0}, "structure": {"cell": {"a": 11.635}, "sites": [["Cs", "8c", 0.25, 0.25, 0.25], ["Ag", "4a", 0, 0, 0], ["As", "4b", 0.5, 0.5, 0.5], ["I", "24e", 0.2536, 0, 0]], "relaxed_in": "r²SCAN+rVV10", "starting_structure": "a calculated one from the Alexandria database"}, "ground_state": {"method": "r²SCAN+rVV10", "program": "dft", "energy_above_hull_meV_per_atom": 18, "magnetic_order": "none"}, "notes_on_the_results": {"notes": ["Without the coupling, neither edge is a threefold level that lies clear of the other bands, so no split-off energy is given."]}, "run_times": {"this_property": ["r²SCAN single point, 2 runs (10 atoms): 7 s (3×3×3 k-mesh) and 8 s (5×5×5 k-mesh) on 4 vCPUs (Intel Xeon).", "r²SCAN single point with band energies, 4 runs (10 atoms, 4×4×4 k-mesh): from 17 s (bands at 15 k-points) to 30 s (bands at 36 k-points) on 4 vCPUs (Intel Xeon), summing to 99 s.", "r²SCAN+SOC single point with band energies (10 atoms, 4×4×4 k-mesh, with a search for the band edges over many further k-points): 24 s on 16 vCPUs (Intel Xeon).", "Together these used 14 vCPU-minutes."]}}